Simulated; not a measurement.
{"formula": "Y4Bi3", "space_group": "I-43d", "property": "plasma frequency and Fermi velocity", "method": {"name": "r²SCAN+rVV10", "program": "The DFT code and BoltzTraP2 26.3.1", "known_error": "In our tests on 28 metals, its plasma frequencies missed the measured ones by 13% in the median and were mostly too high, most of all in the magnets Fe and FeSn, at 1.7 and 2.6 times the measured."}, "notes": ["BoltzTraP2 interpolated the bands from 364 irreducible k-points. The sums over the Fermi surface are at 300 K, without spin–orbit coupling. The plasma frequency is Drude's, unscreened. All electrons are taken to have one mean free path λ, which isn't calculated. Correlations that make electrons heavier are left out.", "These are the figures of the magnetic order that is given, and can change much with that order.", "The remaining notes are on the crystal's structure and ground state.", "r²SCAN+rVV10 can give a metal moments that are too large, or that the real one lacks, and can choose the wrong order."], "caution": "Some of these results are doubtful; see the notes after them.", "values": {"plasma_frequency_eV": 0.98, "rms_fermi_velocity_1e5_m_per_s": 2.07, "resistivity_times_mean_free_path_1e-16_ohm_m2": 118, "spin_polarisation_of_current_percent": 82}, "structure": {"cell": {"a": 9.363}, "sites": [["Y", "16c", 0.074, 0.074, 0.074], ["Bi", "12a", 0.375, 0, 0.25]], "relaxed_in": "r²SCAN+rVV10", "starting_structure": "a calculated one, made by putting other elements into a structure from the Materials Project or the Crystallography Open Database and relaxing it with the learned potential PET-OMat"}, "ground_state": {"method": "r²SCAN+rVV10", "program": "dft", "energy_above_hull_meV_per_atom": 37, "magnetic_order": "ferromagnetic"}, "notes_on_the_results": {"notes": ["The mean plasma frequency is 0.94 eV for the majority spin and 0.29 eV for the minority spin, which add in squares. In these sums the two spins have 0.18 and 0.07 states per eV and atom, with root-mean-square velocities of 2.31 and 1.19 × 10⁵ m/s. With one relaxation time, the current's spin polarisation is 82%, in favour of the majority spin.", "In this method it has few carriers, whose number rests on a slight overlap of the bands, so these figures are only rough."]}, "run_times": {"this_property": ["r²SCAN+rVV10 single point with band energies, 9 runs (14 atoms, 6×6×6 k-mesh, spin-polarised): from 25 s (bands at 16 k-points) to 2.6 min (bands at 320 k-points) on 16 vCPUs (AMD EPYC), summing to 13 min.", "BoltzTraP2, band interpolation and Boltzmann transport, 5 runs (14 atoms): from 4 s (16 bands, 29 irreducible k-points) to 12 s (16 bands, 364 irreducible k-points) on 4 vCPUs (AMD EPYC), summing to 31 s.", "Together these used 3.6 vCPU-hours."]}}